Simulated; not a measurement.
{"formula": "V2Mo3Ru", "space_group": "I4_1/amd", "property": "optical response and colour of a metal", "method": {"name": "r²SCAN", "program": "dft", "known_error": "In our tests on 21 metals, its reflectance near 633 nm missed the measured one by 4 percentage points in the median, but by 19 to 28 in copper, TiN and AuAl₂, and in an earlier test by 38 in VN."}, "notes": ["The spectrum is that of independent particles, without local fields or spin–orbit coupling. The free electrons' damping isn't calculated, but taken as 0.1 eV. The transitions between bands are smeared by 0.1 eV, and their lifetimes, which would smooth peaks and dips, are left out.", "A reflectance is a flat surface's at normal incidence, and the colour is that of its mirror reflection in daylight. They and ε are means over polarisations. The film is free-standing and has that mean ε, and the sunlight is AM1.5G. The sphere is far smaller than the wavelength, and a value for a range is a mean over photon energy.", "The lowest plasmon is taken as the first energy at which ε₁ rises through zero with an ε₂ under 2, or under 5 if that zero is sharp. The strongest peak of energy loss can lie far higher. Over 8 eV ε₁ often grazes zero, so the plasmon can be many eV wide, and another zero could have counted. Its energy hasn't been tested against measurement."], "values": {"unscreened_plasma_energy_of_free_electrons_eV": 5.1, "least_unscreened_plasma_energy_over_polarisations_eV": 5.0, "polarisation_of_plasmon_and_onset": "none, as they are those of the mean ε", "lowest_plasmon_eV": 10.89, "interband_onset_eV": null, "reflectance_percent": {"450 nm": 62, "550 nm": 61, "633 nm": 61, "650 nm": 60}, "permittivity_at_633_nm": {"ε1": 3.7, "ε2": 35}, "interband_ε2": {"0.5 eV": 120, "0.75 eV": 57, "1 eV": 36, "1.25 eV": 33, "1.5 eV": 35, "2 eV": 34, "3 eV": 28, "5 eV": 14}, "colour_CIELAB": {"L*": 83, "a*": -1, "b*": 0, "C*": 1}, "sunlight_absorbed_by_an_opaque_piece_percent": 34, "daylight_through_a_10_nm_film_percent": 12, "width_of_hyperbolic_range_eV": 0.0, "absorption_of_a_small_sphere_in_water_um2_per_um3": {"400 to 700 nm": 8.1, "700 to 1350 nm": 3.9}, "mean_interband_ε2_from_800_to_2500_nm": 48}, "structure": {"origin_choice": 2, "cell": {"a": 4.332, "c": 18.495}, "sites": [["V", "8e", 0, 0.25, 0.0414], ["Mo", "4a", 0, 0.75, 0.125], ["Mo", "8e", 0, 0.25, 0.2098], ["Ru", "4b", 0, 0.25, 0.375]], "relaxed_in": "r²SCAN", "starting_structure": "a calculated one from the Alexandria database"}, "ground_state": {"method": "r²SCAN", "program": "dft", "energy_above_hull_meV_per_atom": 81, "magnetic_order": "none"}, "notes_on_the_results": {"notes": ["The free electrons' plasma energy is 5.10 eV (5.2 across c and 5.0 along c). The mean ε₁ first rises through zero at 1.42 eV, but with an ε₂ of 35 that is too damped to count as a plasmon. The lowest zero that is sharp, or has little loss, is the plasmon at 10.89 eV.", "The mean ε₂ of the transitions between bands is already over 1 at 0.3 eV, the lowest energy that is looked at, so no onset is given. A clear window, in which it stays under 1 just above the plasmon, is looked for only where the plasmon lies under 5 eV.", "At 633 nm, by axis, ε is 7.2 + 32i across c and −3.2 + 40i along c. Depending on the polarisation, it reflects 58% across c and 65% along c, a contrast of 7 points.", "The absorption of a small sphere of it in water has no strong, clear peak between 0.5 and 5 eV, but rises to 30 μm² per μm³ by 5 eV. The sphere's plasmon needs ε₁ near −3.5 and a small ε₂.", "From 1.81 eV to 2.53 eV, ε₁ is negative for one polarisation and positive for another, and that is the widest of several such stretches. But to count as hyperbolic it has to be larger in size than ε₂ in both, and no such range is 0.05 eV wide. Within that stretch it comes nearest at 2.04 eV, where ε is 6.9 + 33i across c and −3.7 + 37i along c."]}, "run_times": {"this_property": ["r²SCAN single point with independent-particle optics (12 atoms, 400 k-points, 200-point k-mesh for the optics, 200 bands, k·p interpolation between the k-points): 2.0 min on 4 vCPUs (Intel Xeon)."]}}